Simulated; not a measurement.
{"formula": "Zr2TcIr", "space_group": "Fm-3m", "property": "plasma frequency and Fermi velocity", "method": {"name": "r²SCAN", "program": "The DFT code and BoltzTraP2 26.3.1", "known_error": "In our tests on 28 metals, its plasma frequencies missed the measured ones by 13% in the median and were mostly too high, most of all in the magnets Fe and FeSn, at 1.7 and 2.6 times the measured."}, "notes": ["BoltzTraP2 interpolated the bands from 4285 irreducible k-points. The sums over the Fermi surface are at 300 K, without spin–orbit coupling. The plasma frequency is Drude's, unscreened. All electrons are taken to have one mean free path λ, which isn't calculated. Correlations that make electrons heavier are left out."], "values": {"plasma_frequency_eV": 3.89, "rms_fermi_velocity_1e5_m_per_s": 6.73, "resistivity_times_mean_free_path_1e-16_ohm_m2": 23.3}, "structure": {"cell": {"a": 6.556}, "sites": [["Zr", "8c", 0.25, 0.25, 0.25], ["Tc", "4a", 0, 0, 0], ["Ir", "4b", 0.5, 0.5, 0.5]], "relaxed_in": "r²SCAN", "starting_structure": "a calculated one from the Materials Project"}, "ground_state": {"method": "r²SCAN", "program": "dft", "energy_above_hull_meV_per_atom": 0, "magnetic_order": "none"}, "notes_on_the_results": {"notes": ["On their own k-mesh, these sums have 0.22 states per eV and atom at the Fermi level."]}, "run_times": {"this_property": ["r²SCAN single point with band energies, 9 runs (4 atoms, 9×9×9 k-mesh): from 3 s (bands at 45 k-points) to 6 s (bands at 320 k-points) on 4 vCPUs (AMD EPYC), summing to 46 s.", "r²SCAN single point with band energies, 3 runs (4 atoms, 9×9×9 k-mesh): from 9 s (bands at 2,142 k-points) to 19 s (bands at 2,143 k-points) on 16 vCPUs (Intel Xeon), summing to 42 s.", "BoltzTraP2, band interpolation and Boltzmann transport, 5 runs (4 atoms): from 12 s (3 bands, 45 irreducible k-points) to 38 s (4 bands, 1,540 irreducible k-points) on 4 vCPUs (AMD EPYC), summing to 89 s.", "BoltzTraP2, band interpolation and Boltzmann transport (4 atoms, 4 bands, 4,285 irreducible k-points): 3.8 min on 32 vCPUs (AMD EPYC).", "Together these used 2.3 vCPU-hours."]}}